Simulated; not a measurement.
{"compound": "Y(C9H15O2)3(bipy)", "formula": "C37H53N2O6Y", "g_per_mol": 710.7, "ligands_with_charges_guessed_from_their_bond_lengths": {"C9H15O2": "CC(C)C(=O)C=C([O-])C(C)C, bound by 2 O in the start", "bipy": "c1ccnc(c1)-c1ccccn1, bound by 2 N in the start"}, "crystal": "This packing is hypothetical. The start is the measured structure of Er(C9H15O2)3(bipy) (at 293 K, P. Martin-Ramos et al., 2013, doi:10.1039/C3TC30686K; COD 7233509), with its Er replaced by Y. A real crystal of the compound, if there is one, may pack or join in another way, which would probably make it less volatile. As it's used here, it's in P-1 and is made of molecules, with 4 C37H53N2O6Y in a primitive cell.", "method": "Plane-wave PAW DFT in VASP 6.6.1, at 520 eV, without spin–orbit coupling. rev-vdW-DF2 relaxed the crystal, with its cell and in its starting symmetry unless a mode at Γ proved clearly unstable, and the free molecule. r²SCAN-D4, r²SCAN+rVV10 and, in all but the dearest crystals, PBE0-D4 are single points on those structures. The compound is taken to stay this crystal and to evaporate whole: melting, other crystal forms, the loss of a ligand and decomposition weren't calculated, so a value doesn't show that it can be sublimed. Each molecule is in a cube that keeps it over 9 Å from its images, with a dipole correction. The crystal's k-mesh is 2×1×1 for its energies, in a primitive cell of 12.9×16.8×17.3 Å, and repeats over at least 10.5 Å for its relaxation. PBE0's exact exchange is cut off at 7 Å in both phases. No larger or smaller molecule was tried in the vapour. Its vibrations weren't calculated, so it has no vapour pressure, and the crystal's stability is untested.", "known_errors": ["In a check against measurements, rev-vdW-DF2 met our marks for enthalpies and temperatures, but missed our mark for changes between like compounds. They're mostly halides, carbonyls, cyclopentadienyls and β-diketonates, with no amide or alkoxide. Some vibrations, single points and gases' shapes were redone after its first scores.", "On 69 measured crystals the enthalpy's mean error was 13% in rev-vdW-DF2, 13% in r²SCAN-D4, 19% in r²SCAN+rVV10 and 11% in PBE0-D4, with biases of +8%, +3%, +17% and +3%. Part of that is the measurements', as two of one compound differ by 13% on average, in the 39 that have several. In rev-vdW-DF2 the change between 92 like pairs was off by 14 kJ/mol (81% of its mean size), with the right sign in 40 of the 53 changes of 10 kJ/mol or more.", "On 29, the kelvins at which a measured pressure is reached were off by 8%, 12%, 8% and 12%, in that order of methods, and the pressures by a mean 1.0, 1.6, 1.0 and 1.7 powers of ten. For the 16 metal-organics, hypothetical packings included, log10 of the calculated pressure over the measured one averaged +1.2, +1.9, +0.1 and +2.4, and 9 M(acac)3's entropies of sublimation were 12 to 20% too high, which r²SCAN+rVV10's high enthalpies offset.", "Hypothetical packings were off by 24% in 25 enthalpies and 15% in 6 temperatures, in rev-vdW-DF2. The worst temperature, ZrBr4's, was off by -44%.", "A second DFT program, our DFT code, repeated 44 early crystals' static energies on the same structures. It differed by a mean 1.5% in r²SCAN+rVV10, but was always lower in rev-vdW-DF2: by 4 to 7% for compounds with carbon, and by up to 18% for halides.", "In small crystals, 680 eV (six tested) or finer grids (five) moved the static energies by 0.6% at most. Another 3 Å on the least vacuum and the mesh's least repeat (eleven) moved them by up to 0.3%, or 2% in SbI3. A larger cell for the vibrations moved six crystals' entropies by up to 1.6%, and their lowest optical modes by up to 7%, but in 39 whose first cell had forces of over 0.04 eV/Å it moved the entropy by up to 6%, and in 17 of those a low mode by 10 to 58%. ", "For a random 30 early molecules of over 35 atoms, a longer search of the gas's shapes, from another seed, gained at most 0.6 kJ/mol (0.3% of the static energy). "], "spin": {"net_unpaired_electrons": "0", "about": "The lowest that was found in r²SCAN, for the molecule in its starting shape. It's held in both phases, with the crystal's molecules parallel.", "others_in_kJ_per_mol_above_it": {"2": 293}}, "sublimation": [{"change": "Y(C9H15O2)3(bipy), crystal → Y(C9H15O2)3(bipy), gas", "static_energy_kJ_per_mol": {"rev-vdW-DF2": 191.6, "r²SCAN-D4": 172.2, "r²SCAN+rVV10": 200.6, "PBE0-D4": 164.6, "range": "36.0 kJ/mol, 20% of their mean size"}, "enthalpy_at_298_K_kJ_per_mol_guessed_as_2RT_less": {"rev-vdW-DF2": 186.6, "r²SCAN-D4": 167.3, "r²SCAN+rVV10": 195.6, "PBE0-D4": 159.7, "range": "35.9 kJ/mol, 20% of their mean size"}}], "parts_of_the_first_static_energy_kJ_per_mol": {"parting_the_rigid_molecules_in_rev-vdW-DF2": 213.9, "their_relaxing_in_the_gas_in_rev-vdW-DF2": -22.4, "the_D4_term_of_r²SCAN-D4": 123.6, "the_D4_term_of_PBE0-D4": 199.5}, "in_rev-vdW-DF2": {"mean_bonds_Å": {"relaxed_crystal": {"Y–O": 2.319, "Y–N": 2.57}, "gas": {"Y–O": 2.309, "Y–N": 2.569}}, "crystal": {"density_g_per_cm3": 1.261, "short_contacts_between_molecules_Å": {"O···H": 2.33, "C···H": 2.64, "H···H": 2.15, "Y···C": 4.19}, "space_group": "P-1", "hall_symbol": "-P 1", "cell_Å_and_degrees": [12.942, 16.796, 17.304, 91.29, 92.915, 94.407], "fractional_sites": "Y 0.1587 0.1616 0.8405; Y 0.6397 0.3328 0.3334; O 0.1920 0.1667 0.7096; O 0.3390 0.1917 0.8340; O 0.0492 0.2539 0.7939; O 0.1890 0.2742 0.9203; O 0.0320 0.1452 0.9296; O 0.0332 0.0697 0.7858; O 0.6040 0.3035 0.2009; O 0.7967 0.3396 0.2769; O 0.4755 0.3738 0.3116; O 0.5711 0.3457 0.4526; O 0.5489 0.2083 0.3370; O 0.7442 0.2534 0.4075; N 0.2432 0.0291 0.8303; N 0.2403 0.1085 0.9661; N 0.6594 0.4720 0.2770; N 0.7534 0.4430 0.4124; C 0.3430 0.8888 0.8119; C 0.3522 0.0690 0.0997; C 0.2810 0.9163 0.7515; C 0.2841 0.1292 0.1021; C 0.3530 0.9321 0.8818; C 0.3618 0.0278 0.0301; C 0.3752 0.1682 0.7021; C 0.0444 0.3504 0.8967; C 0.8892 0.0688 0.8659; C 0.2332 0.9869 0.7633; C 0.2307 0.1473 0.0336; C 0.3018 0.0022 0.8896; C 0.3031 0.0480 0.9640; C 0.2725 0.1639 0.6701; C 0.4031 0.1834 0.7809; C 0.0067 0.3108 0.8269; C 0.1334 0.3306 0.9398; C 0.9389 0.1136 0.9287; C 0.9389 0.0480 0.7988; C 0.1861 0.2178 0.5509; C 0.2043 0.0698 0.5622; C 0.5461 0.2767 0.8413; C 0.5433 0.1290 0.8649; C 0.8238 0.2659 0.7839; C 0.9287 0.3626 0.7042; C 0.2869 0.3962 0.0181; C 0.1126 0.4489 0.0352; C 0.8794 0.2126 0.0245; C 0.9348 0.0796 0.0679; C 0.9262 0.9143 0.7303; C 0.8794 0.0383 0.6595; C 0.2545 0.1540 0.5823; C 0.5184 0.1927 0.8062; C 0.9074 0.3362 0.7865; C 0.1694 0.3751 0.0159; C 0.8815 0.1241 0.0024; C 0.8788 0.9950 0.7365; C 0.6879 0.6160 0.2009; C 0.8895 0.5548 0.4951; C 0.6122 0.5571 0.1738; C 0.8560 0.4832 0.5285; C 0.7485 0.6020 0.2673; C 0.8533 0.5699 0.4202; C 0.7603 0.3442 0.1412; C 0.3904 0.3583 0.4293; C 0.6312 0.1424 0.4408; C 0.6013 0.4860 0.2133; C 0.7892 0.4287 0.4845; C 0.7313 0.5295 0.3050; C 0.7832 0.5133 0.3806; C 0.6540 0.3188 0.1404; C 0.8268 0.3467 0.2082; C 0.3933 0.3724 0.3496; C 0.4802 0.3491 0.4772; C 0.5476 0.1543 0.3879; C 0.7269 0.1889 0.4442; C 0.5748 0.3896 0.0288; C 0.4947 0.2542 0.0655; C 0.9889 0.2815 0.2380; C 0.9894 0.4328 0.2399; C 0.3025 0.4757 0.2753; C 0.2802 0.3303 0.2328; C 0.4838 0.4364 0.5940; C 0.5557 0.3016 0.6040; C 0.4636 0.0243 0.3327; C 0.3532 0.1372 0.3649; C 0.8587 0.2238 0.5538; C 0.9048 0.1404 0.4396; C 0.5951 0.3074 0.0613; C 0.9438 0.3542 0.2008; C 0.2944 0.3890 0.3024; C 0.4723 0.3489 0.5647; C 0.4510 0.0958 0.3877; C 0.8180 0.1603 0.4925; H 0.3823 0.8340 0.8041; H 0.3971 0.0538 0.1518; H 0.2703 0.8836 0.6960; H 0.2734 0.1625 0.1557; H 0.3991 0.9105 0.9304; H 0.4135 0.9797 0.0277; H 0.4375 0.1641 0.6624; H 0.0012 0.3990 0.9176; H 0.8090 0.0453 0.8713; H 0.1831 0.0109 0.7182; H 0.1777 0.1948 0.0315; H 0.1120 0.2145 0.5797; H 0.1698 0.2089 0.4880; H 0.2247 0.2781 0.5613; H 0.1892 0.0620 0.4992; H 0.1296 0.0605 0.5899; H 0.2547 0.0233 0.5817; H 0.4931 0.2876 0.8874; H 0.5383 0.3231 0.7978; H 0.6264 0.2826 0.8664; H 0.5219 0.0684 0.8404; H 0.4994 0.1369 0.9172; H 0.6270 0.1339 0.8817; H 0.7519 0.2829 0.7538; H 0.8056 0.2467 0.8425; H 0.8515 0.2144 0.7529; H 0.8558 0.3764 0.6736; H 0.9613 0.3139 0.6722; H 0.9839 0.4158 0.7045; H 0.3054 0.4421 0.9754; H 0.3284 0.3435 0.0043; H 0.3152 0.4203 0.0758; H 0.1240 0.4944 0.9907; H 0.1436 0.4758 0.0912; H 0.0287 0.4350 0.0397; H 0.8403 0.2458 0.9786; H 0.9591 0.2404 0.0340; H 0.8381 0.2192 0.0780; H 0.9301 0.0146 0.0562; H 0.8989 0.0904 0.1232; H 0.0175 0.1010 0.0747; H 0.0087 0.9232 0.7174; H 0.8859 0.8763 0.6836; H 0.9212 0.8820 0.7848; H 0.9599 0.0545 0.6443; H 0.8392 0.0936 0.6632; H 0.8406 0.0000 0.6125; H 0.3307 0.1610 0.5561; H 0.5638 0.1841 0.7547; H 0.8802 0.3867 0.8199; H 0.1538 0.3304 0.0612; H 0.8010 0.0978 0.9917; H 0.7978 0.9846 0.7536; H 0.6993 0.6722 0.1708; H 0.9432 0.5987 0.5272; H 0.5621 0.5658 0.1225; H 0.8819 0.4693 0.5873; H 0.8073 0.6484 0.2892; H 0.8782 0.6256 0.3932; H 0.7953 0.3528 0.0856; H 0.3162 0.3600 0.4565; H 0.6234 0.0910 0.4783; H 0.5426 0.4382 0.1952; H 0.7617 0.3712 0.5071; H 0.6469 0.4286 0.0278; H 0.5199 0.4196 0.0641; H 0.5403 0.3829 0.9693; H 0.5094 0.1949 0.0872; H 0.4536 0.2460 0.0082; H 0.4425 0.2805 0.1057; H 0.9547 0.2254 0.2098; H 0.9713 0.2799 0.2996; H 0.0735 0.2838 0.2336; H 0.9695 0.4344 0.3012; H 0.9582 0.4846 0.2113; H 0.0746 0.4389 0.2377; H 0.3726 0.4871 0.2423; H 0.3074 0.5189 0.3245; H 0.2345 0.4872 0.2374; H 0.2151 0.3450 0.1934; H 0.2647 0.2684 0.2517; H 0.3516 0.3331 0.2006; H 0.4827 0.4398 0.6576; H 0.4217 0.4711 0.5696; H 0.5583 0.4654 0.5771; H 0.6335 0.3303 0.5952; H 0.5536 0.2400 0.5801; H 0.5449 0.2993 0.6666; H 0.3942 0.9817 0.3316; H 0.5320 0.9922 0.3497; H 0.4737 0.0453 0.2734; H 0.3578 0.1595 0.3056; H 0.3442 0.1892 0.4034; H 0.2840 0.0951 0.3671; H 0.9227 0.2022 0.5899; H 0.7974 0.2393 0.5922; H 0.8880 0.2786 0.5255; H 0.9328 0.1942 0.4092; H 0.8778 0.0939 0.3958; H 0.9705 0.1186 0.4739; H 0.6471 0.2789 0.0219; H 0.9600 0.3547 0.1388; H 0.2276 0.3802 0.3395; H 0.3945 0.3224 0.5780; H 0.4453 0.0732 0.4471; H 0.7903 0.1056 0.5218"}, "gas": {"Y(C9H15O2)3(bipy)": {"search": "The learned potential OrbMol-v2 relaxed 40 shaken starts, with any groups turned, and no other isomer tried. DFT relaxed the shape that it has in the crystal's start, and the potential's lowest. The second ended lower, by 5.6 kJ/mol.", "ligand_atoms_at_bonding_distance": "Y has 2 N and 6 O", "dipole_D": 6.07, "structure_Å": "Y 0.030 0.042 0.062; O 1.844 -1.288 0.566; O -0.769 -2.151 0.170; O 0.959 1.136 1.849; O -1.638 0.136 1.647; O -0.812 2.162 -0.345; O 1.722 1.192 -0.995; N 0.409 -1.062 -2.234; N -1.989 -0.160 -1.501; C 0.860 -2.662 -4.465; C -4.327 -0.607 -2.942; C 1.921 -2.271 -3.652; C -4.349 0.167 -1.784; C -0.426 -2.231 -4.152; C -3.118 -1.146 -3.372; C 1.111 -3.550 0.580; C -0.748 1.362 3.486; C 1.115 3.484 -0.787; C 1.646 -1.469 -2.545; C -3.152 0.366 -1.098; C -0.623 -1.424 -3.023; C -1.955 -0.904 -2.626; C 2.075 -2.535 0.723; C -0.253 -3.308 0.317; C 0.551 1.566 2.977; C -1.758 0.651 2.814; C -0.250 3.300 -0.495; C 2.019 2.434 -1.039; C 3.893 -2.219 2.407; C 4.460 -2.487 -0.041; C -2.351 -4.346 1.209; C -1.761 -4.550 -1.240; C 1.786 3.728 3.131; C 2.876 1.584 3.915; C -4.264 0.867 2.634; C -3.216 -1.068 3.876; C -1.913 4.483 0.963; C -2.147 4.528 -1.554; C 3.842 2.133 -2.738; C 4.379 2.245 -0.267; C 3.509 -2.906 1.089; C -1.212 -4.489 0.193; C 1.560 2.362 3.799; C -3.093 0.421 3.517; C -1.163 4.516 -0.375; C 3.467 2.761 -1.391; H 1.028 -3.295 -5.339; H -5.241 -0.789 -3.510; H 2.946 -2.581 -3.863; H -5.273 0.613 -1.413; H -1.265 -2.527 -4.782; H -3.085 -1.745 -4.281; H 1.430 -4.584 0.721; H -0.977 1.759 4.476; H 1.484 4.507 -0.876; H 2.435 -1.127 -1.872; H -3.103 0.962 -0.185; H 3.802 -1.128 2.300; H 4.930 -2.464 2.683; H 3.232 -2.536 3.230; H 5.502 -2.732 0.218; H 4.391 -1.400 -0.206; H 4.214 -3.001 -0.985; H -2.894 -3.405 1.030; H -1.968 -4.327 2.241; H -3.060 -5.185 1.119; H -0.950 -4.653 -1.979; H -2.319 -3.627 -1.465; H -2.445 -5.406 -1.356; H 2.546 4.305 3.680; H 0.857 4.320 3.105; H 2.127 3.588 2.093; H 3.615 2.160 4.495; H 3.287 1.390 2.913; H 2.726 0.613 4.413; H -4.297 0.257 1.718; H -4.172 1.926 2.345; H -5.218 0.737 3.168; H -2.401 -1.387 4.544; H -3.165 -1.677 2.960; H -4.175 -1.268 4.378; H -1.216 4.489 1.816; H -2.515 3.564 1.034; H -2.583 5.352 1.053; H -1.618 4.578 -2.519; H -2.824 5.394 -1.486; H -2.756 3.610 -1.545; H 3.726 1.039 -2.690; H 4.889 2.361 -2.993; H 3.199 2.508 -3.550; H 4.150 2.733 0.692; H 5.437 2.435 -0.509; H 4.234 1.161 -0.136; H 3.563 -4.000 1.218; H -0.650 -5.416 0.401; H 1.139 2.522 4.806; H -3.097 1.016 4.447; H -0.539 5.425 -0.421; H 3.569 3.858 -1.463"}}}, "run_times": ["r²SCAN single point on a molecule, to choose its spin, in VASP, 2 runs (99 atoms): 217 to 677 s each on 32 vCPUs (AMD EPYC).", "rev-vdW-DF2 relaxation of a crystal and its cell in VASP, 2 runs (396 atoms): 2,514 to 10,984 s each on 32 vCPUs (AMD EPYC).", "single points on a crystal, up to r²SCAN+rVV10, in VASP (396 atoms): 2,523 s on 32 vCPUs (AMD EPYC).", "single points on a crystal, up to PBE0, in VASP (396 atoms): 14,058 s on 32 vCPUs (Intel Xeon).", "rev-vdW-DF2 single point on a molecule in its crystal's shape, in VASP, 2 runs (99 atoms): 160 to 233 s each on 32 vCPUs (AMD EPYC).", "a search of a molecule's shapes, with the learned potential OrbMol-v2 (99 atoms): 677 s on 8 vCPUs (AMD EPYC).", "rev-vdW-DF2 relaxation of a molecule in VASP, 2 runs (99 atoms): 2,811 to 3,410 s each on 32 vCPUs (AMD EPYC).", "single points on a molecule, up to r²SCAN+rVV10, in VASP (99 atoms): 925 s on 32 vCPUs (AMD EPYC).", "single points on a molecule, up to PBE0, in VASP (99 atoms): 1,566 s on 32 vCPUs (Intel Xeon)."]}